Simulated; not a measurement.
{"formula": "La3Si2", "space_group": "P4/mbm", "property": "relaxed structure and ground state", "method": {"name": "revPBE", "program": "dft", "in_general": "The crystal is relaxed with density functional theory in a plane-wave PAW code, using revPBE, a GGA functional, with spin. DFT starts from a learned potential's guess (PET-MAD or PET-OMat) where that lies near the starting structure, and from the starting structure too where the guess goes far. A few collinear magnetic orders are tried wherever a moment survives, and the relaxation keeps the starting symmetry unless such an order lowers it. All this is at 0 K, for perfectly ordered crystals, without zero-point energy, spin–orbit coupling, a Hubbard U or long-range dispersion forces."}, "values": {"volume_Å3_per_atom": 28.51, "density_g_per_cm3": 5.51, "formation_energy_eV_per_atom": -0.626, "band_gap_eV": 0.0, "magnetic_order": "none"}, "structure": {"cell": {"a": 7.979, "c": 4.478}, "sites": [["La", "2a", 0, 0, 0], ["La", "4h", 0.1759, 0.6759, 0.5], ["Si", "4g", 0.3909, 0.8909, 0]], "relaxed_in": "revPBE", "starting_structure": "a calculated one from the Materials Project", "before_relaxation": {"space_group": "P4/mbm", "cell": {"a": 7.956, "c": 4.459}, "sites": [["La", "2a", 0, 0, 0], ["La", "4h", 0.1759, 0.6759, 0.5], ["Si", "4g", 0.391, 0.891, 0]]}}, "notes_on_the_results": {"notes": ["Relaxed La₃Si₂: space group P4/mbm, 10 atoms in the primitive cell, 28.51 Å³ per atom, 5.51 g/cm³", "Neighbours: La1 has 4 Si at 3.24 Å and 8 La at 3.70 Å. La2 has 6 Si (4 at 3.24 and 2 at 3.30 Å) and 5 La (4 at 3.70 and 1 at 3.97 Å). Si has 1 Si at 2.46 Å and 8 La (6 at 3.24 and 2 at 3.30 Å).", "Formation energy: −0.626 eV per atom, from double hcp La (space group P6_3/mmc) and Si (space group Fd-3m).", "Magnetism: no moments. No lower state came from starting with parallel or opposed spins.", "Band gap (revPBE): none, so it is a metal. The density of states at the Fermi level, averaged over about 0.1 eV, is 1.27 per eV per atom."]}, "run_times": {"this_calculation": ["revPBE single point, 16 runs: from 7 s (10 atoms, 128 k-points, light settings) to 36 s (20 atoms, 64 k-points, spin-polarised, light settings) on 4 vCPUs (AMD EPYC), summing to 5.6 min.", "revPBE single point, 2 runs (20 atoms, 64 k-points, spin-polarised, light settings): 20 to 24 s each on 16 vCPUs (Intel Xeon).", "revPBE relaxation (10 atoms, 160 k-points, 5 steps): 16 s on 4 vCPUs (AMD EPYC).", "revPBE single point with band energies (10 atoms, 160 k-points, bands at 90 k-points): 22 s on 4 vCPUs (AMD EPYC).", "Together these used 37 vCPU-minutes."]}}